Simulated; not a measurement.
{"formula": "SrAl12O19", "space_group": "P6_3/mmc", "property": "refractive index and optical absorption", "method": {"name": "r²SCAN by independent particles, moved to HSE06's gap, without excitons, local fields, phonons or spin–orbit coupling", "program": "dft", "known_error": "In our tests on 54 crystals with direct gaps over 1.2 eV, it missed the refractive index measured below the gap by 3% on average, while Abbe numbers were about a quarter too high, and absorption near the edge was often only half the measured."}, "notes": ["The onsets share the error of HSE06's gap. In our tests on 19 crystals other than halides to which it gave over 6 eV, HSE06 missed the measured gap, mostly an edge of absorption, by 0.65 eV on average, and was usually too narrow.", "The remaining notes are on the crystal's structure and ground state.", "The gap in r²SCAN is typically 20 to 30% too narrow, by our tests."], "values": {"refractive_index_at_long_wavelengths": 1.71, "electronic_permittivity": 2.94, "refractive_index_at_589_nm": 1.73, "refractive_index_at_589_nm_by_polarisation": {"across c": 1.73, "along c": 1.72}, "birefringence_at_long_wavelengths": 0.007, "birefringence_at_589_nm": 0.007, "abbe_number": 81, "onset_of_direct_absorption_at_1_per_μm_eV": 6.99, "onset_above_band_gap_eV": 0.44, "onset_of_direct_absorption_at_10_per_μm_eV": 8.38, "direct_absorption_at_589_nm_per_μm": 0, "efficiency_of_an_ideal_solar_cell_0.5_μm_thick_by_direct_absorption_percent": 0.0}, "measured": ["Measured: refractive index 1.702 (at 589 nm, in the basal plane).", "Measured: refractive index 1.694 (at 589 nm, along c).", "Measured: refractive index 1.694 (at 589 nm, least principal value).", "Measured: refractive index 1.702 (at 589 nm, middle principal value)."], "structure": {"cell": {"a": 5.572, "c": 21.921}, "sites": [["Sr", "2c", "1/3", "2/3", 0.25], ["Al", "2a", 0, 0, 0], ["Al", "2b", 0, 0, 0.25], ["Al", "4f", "1/3", "2/3", 0.5284], ["Al", "4f", "1/3", "2/3", 0.6906], ["Al", "12k", 0.1682, 0.3364, 0.1088], ["O", "4e", 0, 0, 0.1496], ["O", "4f", "1/3", "2/3", 0.0543], ["O", "6h", 0.8184, 0.6368, 0.25], ["O", "12k", 0.1548, 0.3096, 0.552], ["O", "12k", 0.4976, 0.9952, 0.1482]], "relaxed_in": "r²SCAN", "starting_structure": "a calculated one from the Materials Project"}, "ground_state": {"method": "r²SCAN", "program": "dft", "energy_above_hull_meV_per_atom": 0, "magnetic_order": "none"}, "notes_on_the_results": {"notes": ["Every transition is moved up by 0.99 eV, which makes the least direct gap 6.55 eV, as in HSE06. That is also its band gap.", "The transition across r²SCAN's least direct gap, at Γ, is forbidden or nearly so: its Kane energy 2|p|²/m is under 0.01 eV. The first transition at that point whose mean Kane energy is 1 eV or more lies 0.40 eV higher.", "Direct absorption that is under 1 per μm, but can still matter in a thick piece, begins at the least direct gap of 6.55 eV.", "Some polarisation reaches 1 per μm at 6.95 eV, and at 7.27 eV all of them do, a spread of 0.32 eV. By axis, it is first reached at 7.27 eV across c and 6.95 eV along c.", "Up to 14 eV, the mean ε₂, smoothed, has peaks of 2.4 at 10.2 eV and 3.4 at 12.9 eV."]}, "run_times": {"this_property": ["HSE06 single point (64 atoms, 16 k-points): 54 s on 16 vCPUs (AMD EPYC).", "r²SCAN single point with independent-particle optics, 2 runs (64 atoms, 50 k-points): 29 s (1 k-point for the optics, 118 empty bands) and 13 min (166 empty bands) on 16 vCPUs.", "Together these used 3.8 vCPU-hours."]}}